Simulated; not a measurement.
{"formula": "Gd", "space_group": "P6_3/mmc", "property": "the elastic constants, and the bulk, shear and Young's moduli, in a hybrid", "method": {"name": "small strains in a hybrid, starting from the crystal as relaxed in PBE0", "program": "dft", "run_in": "PBE0", "in_general": "The crystal is strained slightly along each independent direction, in the hybrid that relaxed it and its own magnetic order. Each cell's atoms are relaxed on a coarse k-mesh, and r²SCAN's change of stress on a fine one corrects for that, except in a magnetic or correlated insulator, or where a strain nearly closes r²SCAN's gap. The moduli are Hill's means at 0 K. The DFT code relaxes the crystal and each strained cell's atoms, and gives the stresses. Our own scripts combine them and fit the constants.", "caveats": ["The DFT code strained the relaxed crystal in PBE0. Its largest moment is 7.56 μB. Its stresses are corrected for a coarse k-mesh by runs of r²SCAN."]}, "caution": "Some of these results are doubtful; see the notes after them.", "values": {"bulk_modulus_in_GPa": 40, "shear_modulus_in_GPa": 30, "Young's_modulus_in_GPa": 72}, "structure": {"cell": {"a": 3.676, "c": 5.96}, "sites": [["Gd", "2c", "1/3", "2/3", 0.25]], "relaxed_in": "PBE0", "starting_structure": "a measured one from the Crystallography Open Database"}, "notes_on_the_results": {"notes": ["The DFT code strained the relaxed crystal in PBE0. Its largest moment is 7.56 μB. Its stresses are corrected for a coarse k-mesh by runs of r²SCAN. r²SCAN has next to no gap there, so that correction is rough. With unscreened exchange a metal's shear constants may be further off.", "Elastic constants in GPa (atoms relaxed under strains of about 2%, x along a and y in the plane of a and b): C₁₁ = 82.9, C₁₂ = 24.3, C₁₃ = 13.3, C₃₃ = 88.9, C₄₄ = 27.1.", "A polycrystal, by Hill's mean: bulk modulus 39.6 GPa, shear modulus 30.0 GPa, Young's modulus 71.9 GPa, Poisson's ratio 0.20.", "With 1,176 k-points on the coarse mesh in place of 847, the bulk and shear moduli are 39.5 and 29.5 GPa, and single strains' stiffnesses move by up to 5%.", "Held at the hybrid's lattice and not its own, and with its atoms relaxed, r²SCAN gives a bulk modulus of 34.8 GPa and a shear modulus of 24.7 GPa."], "on_the_method": {"caveats": ["r²SCAN has next to no gap there, so that correction is rough. With unscreened exchange a metal's shear constants may be further off.", "With 1,176 k-points on the coarse mesh in place of 847, the bulk and shear moduli are 39.5 and 29.5 GPa, and single strains' stiffnesses move by up to 5%."]}}, "run_times": {"this_calculation": ["r²SCAN relaxation in a fixed cell for the elastic constants, 5 runs (2 atoms, 6,776 k-points, spin-polarised): from 17 s (1 step) to 4.6 min (3 steps) on 16 vCPUs, summing to 8.7 min.", "PBE0 relaxation in a fixed cell for the elastic constants, 5 runs (2 atoms, 847 k-points, spin-polarised): from 65 s (1 step) to 8.4 min (2 steps) on 16 vCPUs, summing to 18 min.", "r²SCAN single point for the elastic constants, 12 runs (2 atoms, spin-polarised): from 19 s (847 k-points) to 1.9 min (6,776 k-points) on 4 vCPUs (Intel Xeon), summing to 12 min.", "r²SCAN single point for the elastic constants, 2 runs (2 atoms, 6,776 k-points, spin-polarised): 69 s to 1.9 min each on 16 vCPUs.", "PBE0 single point for the elastic constants, 4 runs (2 atoms, 1,176 k-points, spin-polarised): 2.4 to 11 min each on 16 vCPUs, summing to 24 min.", "Together these used 15 vCPU-hours."]}}